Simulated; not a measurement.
{"material": "amorphous SiO₂/largely crystalline HfO₂ with an oxide layer of 50% La and 50% Ta", "family": "dipole layers between amorphous silica and largely crystalline hafnia", "design": {"dopant": "La", "codopant": "Ta", "share": 50}, "added_cations_1e14_per_cm2": {"La": 3.63, "Ta": 3.63}, "method": "Learned potentials made this structure. NEP89 quenched the two films, and PET-MAD relaxed them, and then, with every mass set to 25 u, melted the middle of the stack at 5000 K, held it at 3200 K for 4.5 ps, cooled it to 1400 K in 9 ps and then to 100 K, and relaxed it. r²SCAN at 500 eV (PAW, Γ point, dipole correction) then relaxed it for up to 12 steps, towards 0.12 eV/Å. Atoms tagged 0 stayed where the potentials put them, and those tagged 2 moved as one body. The undoped stacks' and crystalline oxides' values were calculated beforehand in the DFT code, with the same PAW files. A threshold shift is the vacuum step of a blank, which is the same stack with a layer of HfO₂, less this stack's.", "check_against_measurements": "This method missed its check: for six elements, differences between mean shifts were 0.32 V off, where 0.25 was allowed and predicting no change gives 0.44. That supports a large change's direction, and not its size. The other quantities are unchecked.", "limits": "There is no silicon channel, gate metal or fixed charge, and the layer was put at the interface by hand. The potentials have no explicit long-range electrostatics. PET-MAD's energies favour large dipoles more than r²SCAN's do, so it probably exaggerates differences between layers. The slab's free faces can set its gap. The melt's height is fixed by an assumed volume for each oxide, which the added thickness mostly repeats.", "note": "This is one small glass. Its step scatters from glass to glass by 0.6 to 1.2 V, depending on the layer, so only the mean of many is a prediction. A state's shares are as the DFT code divides it among the atoms, and another division would give other shares.", "zero_of_the_shifts": "The blank only adds HfO₂ to HfO₂, which should shift nothing, yet its vacuum step lies 0.26 ± 0.05 V from that of the stack with no layer, for an unknown cause. So the zero of these shifts is unsure by about that much, and those from the blank were mostly more negative than the measured ones.", "threshold_shift_of_all_cells_V": {"mean": -0.384, "standard_error": 0.066, "cells": 128, "mean_from_the_stack_with_no_layer": -0.119}, "r2SCAN": {"vacuum_step_hafnia_less_silica_eV": -0.051, "slab_gap_eV": 4.039, "highest_filled_state_shares": {"O": 0.95, "Si": 0.0, "Hf": 0.05, "La": 0.0, "Ta": 0.0}, "lowest_empty_state_shares": {"O": 0.29, "Si": 0.01, "Hf": 0.01, "La": 0.23, "Ta": 0.46}, "threshold_shift_V": -1.79, "largest_force_left_eV_per_angstrom": 0.338, "dopants": {"La": {"effective_coordination_number": 4.6, "oxygen_bond_angstrom": 2.401, "share_of_its_oxygens_on_Si": 0.42, "share_of_its_oxygens_on_Hf": 0.53}, "Ta": {"effective_coordination_number": 5.28, "oxygen_bond_angstrom": 1.952, "share_of_its_oxygens_on_Si": 0.21, "share_of_its_oxygens_on_Hf": 0.53}}, "Si_O_Si_bridges": 43, "oxygens_on_one_Si": 10, "O_O_bonds": 0}, "structure_from_the_learned_potentials": {"cell_angstrom": [10.5, 10.5, 30.0], "elements": "O Si O Si O O Si Si O Si O Si O O O O Si O O O O Si Si O O O Si O O O O O Si O O O O Si O O O O Si O O Si Si Si O O O Si O O Si O O O O O O Si Si O O O O O Si Si Si Si O Hf O O Hf O O O Hf Hf O O O Hf O Hf O Hf O O Hf O O O O Hf O O O O O Hf Hf O O Hf Hf O O Hf Hf O Hf O O Hf O O O O O O O O Hf O Hf O Hf O O O O O O Hf O O O Hf Hf Hf O O O La O Ta O Ta La O O O Ta O O Ta O La O O O O O La", "tags": "001110000111110001010111100110010101011101101011111100110110000000000011112222222112121111212222121111112121222222222121111222211122121211112111111111111111111111111111", "positions_angstrom": [[10.264, 2.8, 5.538], [2.263, 7.018, 7.082], [5.361, 4.871, 12.545], [7.159, 9.82, 11.988], [4.138, 8.851, 10.028], [3.798, 2.827, 8.327], [10.419, 5.594, 7.578], [8.931, 3.667, 6.047], [3.517, 6.931, 6.079], [5.385, 10.16, 14.537], [4.045, 1.024, 10.072], [3.426, 2.515, 9.875], [8.176, 3.687, 17.435], [5.776, 0.421, 15.866], [2.628, 7.058, 8.663], [5.298, 7.05, 7.903], [6.586, 6.3, 8.495], [8.442, 0.31, 11.743], [7.691, 7.498, 8.56], [8.979, 6.56, 10.655], [1.378, 5.684, 6.899], [1.14, 1.576, 11.634], [4.38, 7.685, 16.033], [8.987, 2.306, 9.898], [0.745, 0.114, 11.097], [4.754, 1.205, 6.386], [3.985, 2.627, 6.723], [6.087, 10.383, 10.947], [2.06, 1.393, 12.934], [5.816, 10.239, 8.356], [1.142, 0.468, 6.168], [4.841, 8.657, 14.829], [9.658, 3.0, 8.608], [2.112, 0.995, 15.448], [2.437, 2.69, 6.174], [2.82, 4.817, 13.002], [10.167, 6.987, 8.354], [7.494, 6.628, 11.346], [3.98, 3.807, 10.675], [7.289, 8.229, 11.662], [7.506, 3.908, 5.26], [1.626, 8.245, 10.675], [4.996, 10.233, 9.816], [3.308, 9.922, 7.478], [10.245, 2.258, 12.104], [5.055, 7.336, 6.316], [0.648, 9.436, 10.047], [9.087, 7.539, 9.376], [6.48, 6.022, 10.138], [7.629, 5.81, 12.695], [9.608, 8.962, 9.911], [3.943, 4.956, 11.829], [1.452, 8.335, 6.574], [1.031, 9.946, 8.574], [3.06, 7.645, 10.097], [1.897, 2.391, 10.446], [5.306, 8.948, 6.092], [3.502, 6.477, 11.169], [4.117, 0.452, 13.871], [5.923, 6.235, 5.45], [10.247, 4.506, 8.76], [1.723, 9.815, 7.153], [6.281, 4.722, 6.022], [6.855, 5.044, 7.511], [4.933, 3.802, 6.094], [8.547, 2.899, 7.429], [9.44, 5.187, 6.356], [0.447, 2.175, 8.023], [0.943, 2.064, 6.453], [4.836, 10.209, 7.051], [2.486, 0.24, 14.052], [8.797, 1.88, 11.467], [1.826, 7.902, 19.393], [0.577, 9.521, 19.284], [0.637, 6.38, 24.676], [0.631, 8.821, 24.738], [9.386, 2.434, 24.315], [2.382, 6.429, 22.718], [4.132, 6.378, 24.675], [2.383, 1.181, 22.734], [2.382, 7.675, 24.307], [0.453, 1.195, 16.715], [0.457, 5.924, 15.045], [9.383, 9.154, 22.925], [3.123, 6.804, 15.46], [5.885, 2.433, 24.315], [9.188, 0.083, 19.221], [5.925, 1.347, 20.571], [6.068, 7.901, 18.999], [2.559, 6.47, 20.619], [5.88, 6.433, 22.717], [9.69, 8.049, 19.674], [0.636, 5.016, 23.199], [2.383, 3.899, 22.918], [7.634, 8.822, 24.74], [0.634, 3.578, 24.734], [7.498, 10.467, 21.158], [9.383, 7.677, 24.308], [4.256, 2.539, 20.629], [4.226, 0.013, 21.057], [4.162, 7.798, 20.639], [5.961, 10.444, 19.058], [5.676, 6.783, 16.398], [9.195, 6.271, 20.574], [4.133, 10.268, 23.216], [7.74, 2.443, 20.421], [9.386, 6.429, 22.721], [0.823, 3.95, 19.178], [7.635, 10.269, 23.218], [5.885, 3.904, 22.92], [7.635, 1.136, 24.693], [2.384, 2.431, 24.316], [0.633, 10.268, 23.216], [9.387, 3.899, 22.916], [7.637, 5.016, 23.197], [0.637, 1.134, 24.692], [4.132, 8.82, 24.736], [9.618, 1.63, 20.548], [4.135, 1.134, 24.691], [3.787, 8.399, 17.38], [4.165, 5.261, 21.066], [2.552, 5.294, 18.945], [6.012, 2.661, 18.776], [5.885, 9.158, 22.928], [7.637, 3.578, 24.73], [5.884, 1.185, 22.734], [5.883, 7.676, 24.307], [0.138, 5.241, 17.671], [7.755, 9.126, 19.661], [7.602, 7.651, 21.032], [4.133, 5.015, 23.199], [2.382, 9.154, 22.925], [7.444, 5.124, 21.078], [9.384, 1.18, 22.735], [0.643, 0.12, 21.038], [7.632, 6.381, 24.671], [2.546, 10.46, 19.168], [2.524, 1.437, 20.581], [0.69, 5.562, 20.92], [8.491, 4.112, 14.592], [4.133, 3.577, 24.732], [4.168, 3.828, 18.876], [4.246, 9.249, 19.25], [5.885, 6.545, 20.583], [10.45, 2.108, 18.531], [8.056, 6.087, 18.789], [8.536, 6.325, 16.182], [3.578, 3.176, 14.937], [5.798, 5.146, 19.026], [7.493, 4.036, 19.137], [0.421, 3.188, 15.958], [7.01, 4.066, 13.386], [1.442, 7.13, 17.156], [6.624, 10.038, 13.49], [7.623, 2.79, 12.126], [4.0, 3.733, 16.932], [7.319, 7.093, 17.318], [9.372, 4.217, 19.839], [0.821, 2.695, 20.915], [9.791, 4.688, 15.921], [0.677, 9.642, 17.323], [1.858, 6.962, 13.468], [9.266, 0.898, 15.958], [2.434, 2.698, 18.924], [5.854, 3.226, 14.55], [7.892, 8.832, 17.482], [1.973, 9.238, 13.847], [7.404, 1.205, 17.092]]}, "structure_after_r2SCAN": {"cell_angstrom": [10.5, 10.5, 30.0], "elements": "O Si O Si O O Si Si O Si O Si O O O O Si O O O O Si Si O O O Si O O O O O Si O O O O Si O O O O Si O O Si Si Si O O O Si O O Si O O O O O O Si Si O O O O O Si Si Si Si O Hf O O Hf O O O Hf Hf O O O Hf O Hf O Hf O O Hf O O O O Hf O O O O O Hf Hf O O Hf Hf O O Hf Hf O Hf O O Hf O O O O O O O O Hf O Hf O Hf O O O O O O Hf O O O Hf Hf Hf O O O La O Ta O Ta La O O O Ta O O Ta O La O O O O O La", "tags": "001110000111110001010111100110010101011101101011111100110110000000000011112222222112121111212222121111112121222222222121111222211122121211112111111111111111111111111111", "positions_angstrom": [[10.264, 2.8, 5.538], [2.263, 7.018, 7.082], [5.168, 4.616, 12.773], [7.191, 9.887, 11.94], [4.203, 8.839, 10.022], [3.798, 2.827, 8.327], [10.419, 5.594, 7.578], [8.931, 3.667, 6.047], [3.517, 6.931, 6.079], [5.413, 10.169, 14.426], [3.998, 1.005, 10.049], [3.416, 2.515, 9.863], [8.469, 4.059, 17.185], [5.759, 0.223, 15.864], [2.628, 7.058, 8.663], [5.298, 7.05, 7.903], [6.586, 6.3, 8.495], [8.485, 0.347, 11.688], [7.691, 7.498, 8.56], [8.907, 6.522, 10.662], [1.378, 5.684, 6.899], [1.159, 1.619, 11.571], [4.496, 7.775, 15.815], [8.986, 2.301, 9.876], [0.758, 0.14, 11.074], [4.754, 1.205, 6.386], [3.985, 2.627, 6.723], [6.099, 10.474, 10.93], [2.176, 1.496, 12.788], [5.816, 10.239, 8.356], [1.142, 0.468, 6.168], [4.82, 8.654, 14.484], [9.658, 3.0, 8.608], [2.23, 1.258, 15.304], [2.437, 2.69, 6.174], [2.672, 4.876, 12.882], [10.167, 6.987, 8.354], [7.413, 6.683, 11.324], [3.984, 3.799, 10.663], [7.287, 8.299, 11.579], [7.506, 3.908, 5.26], [1.705, 8.27, 10.68], [5.003, 10.254, 9.817], [3.308, 9.922, 7.478], [10.278, 2.299, 12.07], [5.055, 7.336, 6.316], [0.682, 9.435, 10.056], [9.086, 7.512, 9.396], [6.424, 6.035, 10.122], [7.338, 5.903, 12.693], [9.658, 8.904, 9.959], [3.894, 4.921, 11.837], [1.452, 8.335, 6.574], [1.031, 9.946, 8.574], [3.125, 7.637, 10.082], [1.862, 2.427, 10.348], [5.306, 8.948, 6.092], [3.613, 6.471, 11.128], [4.218, 0.566, 13.763], [5.923, 6.235, 5.45], [10.247, 4.506, 8.76], [1.723, 9.815, 7.153], [6.281, 4.722, 6.022], [6.855, 5.044, 7.511], [4.933, 3.802, 6.094], [8.547, 2.899, 7.429], [9.44, 5.187, 6.356], [0.447, 2.175, 8.023], [0.943, 2.064, 6.453], [4.836, 10.209, 7.051], [2.59, 0.411, 13.968], [8.828, 1.917, 11.453], [2.086, 8.254, 19.147], [0.86, 9.877, 19.045], [0.922, 6.723, 24.389], [0.917, 9.165, 24.451], [9.671, 2.777, 24.028], [2.667, 6.772, 22.431], [4.417, 6.722, 24.388], [2.668, 1.525, 22.447], [2.668, 8.018, 24.02], [0.497, 1.491, 16.5], [0.533, 6.222, 14.851], [9.668, 9.497, 22.638], [3.236, 6.852, 15.334], [6.17, 2.777, 24.028], [9.5, 0.418, 19.001], [6.213, 1.66, 20.286], [6.313, 8.229, 18.696], [2.841, 6.827, 20.336], [6.165, 6.776, 22.43], [9.988, 8.374, 19.376], [0.921, 5.359, 22.913], [2.668, 4.243, 22.631], [7.919, 9.165, 24.453], [0.919, 3.921, 24.447], [7.758, 10.795, 20.861], [9.668, 8.021, 24.021], [4.551, 2.872, 20.367], [4.51, 0.341, 20.758], [4.439, 8.146, 20.339], [6.226, 10.787, 18.748], [5.853, 6.985, 16.158], [9.481, 6.636, 20.295], [4.419, 10.611, 22.929], [8.008, 2.795, 20.194], [9.671, 6.773, 22.434], [1.114, 4.294, 18.967], [7.92, 10.613, 22.931], [6.17, 4.247, 22.634], [7.92, 1.479, 24.406], [2.669, 2.774, 24.029], [0.919, 10.611, 22.93], [9.672, 4.243, 22.629], [7.922, 5.359, 22.91], [0.922, 1.478, 24.405], [4.417, 9.163, 24.449], [9.89, 1.992, 20.288], [4.42, 1.477, 24.404], [3.946, 8.596, 17.116], [4.452, 5.599, 20.759], [2.815, 5.645, 18.675], [6.3, 3.016, 18.521], [6.17, 9.501, 22.641], [7.922, 3.922, 24.444], [6.169, 1.529, 22.447], [6.168, 8.019, 24.02], [0.363, 5.526, 17.436], [8.04, 9.485, 19.32], [7.881, 8.014, 20.71], [4.418, 5.359, 22.912], [2.668, 9.498, 22.638], [7.716, 5.478, 20.791], [9.67, 1.524, 22.448], [0.951, 0.478, 20.778], [7.917, 6.724, 24.384], [2.823, 10.8, 18.873], [2.811, 1.766, 20.308], [0.974, 5.913, 20.639], [8.651, 4.246, 14.391], [4.418, 3.92, 24.445], [4.441, 4.19, 18.68], [4.515, 9.58, 18.925], [6.161, 6.907, 20.302], [10.734, 2.456, 18.302], [8.362, 6.41, 18.525], [8.645, 6.519, 15.886], [3.671, 3.381, 14.826], [6.1, 5.507, 18.738], [7.782, 4.377, 18.916], [0.633, 3.469, 15.686], [7.086, 4.079, 13.391], [1.561, 7.483, 16.934], [6.713, 10.127, 13.448], [7.661, 2.854, 12.074], [4.308, 4.027, 16.726], [7.508, 7.348, 17.074], [9.653, 4.54, 19.607], [1.104, 3.043, 20.674], [9.942, 4.931, 15.774], [0.857, 9.977, 17.079], [1.948, 7.145, 13.335], [9.274, 1.264, 15.795], [2.719, 3.056, 18.697], [6.18, 3.072, 14.668], [8.197, 9.033, 17.2], [2.026, 9.424, 13.825], [7.246, 1.783, 16.565]]}, "run_times": ["melt and quench of 2 cells with the learned potential PET-MAD, 64 runs (168 atoms): 2,310 to 6,753 s each on 4 vCPUs (AMD EPYC, Intel Xeon).", "r²SCAN relaxation, 128 runs (168 atoms): 128 to 709 s each on 16 vCPUs (AMD EPYC, Intel Xeon).", "HSE06 single point, 4 runs (168 atoms): 451 to 754 s each on 16 vCPUs (AMD EPYC)."]}